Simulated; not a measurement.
{"material": "amorphous H₄₀N₃₀B₂₀Si₁₀ at 1.727 g/cm³", "nominal_atomic_percent": {"B": 20.0, "H": 40.0, "N": 30.0, "Si": 10.0}, "how_its_cells_were_made": "Learned potentials (NEPs) cooled 6 melts of about 140 atoms (starting temperature 3100 to 3900 K) at 6.7 to 33 K/ps, at the stated density. Of several coolings of each, the amorphous one of lowest energy was annealed by the learned potential PET-MAD. The amorphous ones were 6 from the NEP fitted to PBEsol. VASP, in r²SCAN+rVV10 without spin, then relaxed each glass's atoms at 0 K. Springs hindered gas molecules from forming while it was hot. The density is an input. So fast a quench leaves far more dangling bonds than a real film has, and the composition may really crystallise or unmix.", "cells": 5, "density": {"method": "It's an input.", "g_per_cm3": 1.73}, "pressure": {"method": "The static pressure at that density, in r²SCAN+rVV10 by our DFT code.", "known_error": "It was within 1.5 GPa of VASP's in 19 films. It depends on the quench, and isn't a prediction of a deposited film's stress.", "gpa": 1.5}, "thermal_conductivity": {"method": "Calculated by the harmonic theory of Allen and Feldman, in r²SCAN+rVV10 without spin, by our plane-wave PAW DFT code. That relaxed each cell's atoms again at its volume, to 0.003 eV/Å, and found its force constants by perturbation theory, at 500 eV and the k-point (¼, ¼, ¼). They were interpolated to 4×4×4 wavevectors, with the long-ranged forces of the Born charges. A mode's diffusivity sums its couplings to the others by the heat flux, and we gave that sum's delta function a Gaussian's standard deviation of 1.9 to 2 meV, which is four spacings of the lower half of the modes. The modes have Bose–Einstein statistics, and the structure is frozen at every temperature. Anharmonicity, the long free paths of sound waves, any electrons' heat and a film's interfaces are left out.", "known_error": "It failed its check, and can read far too low. For 17 films of silicon nitride, silicon and carbon at room temperature, it gave a median 0.7 of the measured value, and 0.4 to 1.0 for eight in ten. It told them apart no better than one constant does. Hydrogenated silicon came out at a third of the measured value, and a bulk diamond-like carbon at under a tenth. Three carbon films read 0.8 to 1.5 at room temperature, and 0.4 to 0.9 at 100 K.", "numerical_tests": "In tests on ten networks' cells, more k-points moved the value at 300 K by 1% or less, and the Born charges' forces by up to 3%. Twice the atoms raised silicon's by 11%. VASP's force constants, with our own sum, agreed within about 1% in one cell.", "at_300_k_w_per_m_k": 0.626, "its_standard_error_over_the_cells": 0.02, "by_cell_at_300_k_w_per_m_k": {"1": 0.674, "2": 0.633, "3": 0.647, "4": 0.633, "5": 0.544}, "thermal_diffusivity_at_300_k_mm2_per_s": 0.349, "by_temperature_w_per_m_k": {"100 K": 0.287, "150 K": 0.403, "200 K": 0.494, "250 K": 0.567, "300 K": 0.626, "400 K": 0.716, "500 K": 0.777, "600 K": 0.82}}, "minimum_thermal_conductivity": {"method": "Cahill and Pohl's formula, for comparison, with the speeds of sound from Voigt's averages of VASP's r²SCAN+rVV10 elastic constants. For those a learned potential proposed how the ions follow a strain.", "known_error": "For 17 films, the value at 300 K was a median 0.75 of the measured one, and 0.55 to 1.5 for eight in ten. It told them apart no better than one constant does.", "longitudinal_and_transverse_speeds_km_per_s": [6.49, 3.59], "at_300_k_w_per_m_k": 1.4, "at_high_temperature_w_per_m_k": 1.7}, "thermodynamics": {"method": "Our harmonic sums over the same r²SCAN+rVV10 modes of our DFT code, at constant volume.", "known_error": "They weren't checked against measurements. They leave out anharmonicity, expansion, the glass transition and the configurational entropy.", "heat_capacity_j_per_g_k": {"100 K": 0.311, "150 K": 0.498, "200 K": 0.685, "250 K": 0.868, "300 K": 1.04, "400 K": 1.34, "500 K": 1.56, "600 K": 1.74}, "vibrational_entropy_at_300_k_j_per_k_and_mole_of_atoms": 8.42, "zero_point_energy_mev_per_atom": 187.0}, "vibrations": {"method": "Our sums over the same harmonic r²SCAN+rVV10 modes and Allen–Feldman diffusivities of our DFT code, with the cells pooled. A participation ratio is 1 where all atoms share a mode's energy equally.", "known_error": "They weren't checked against measurements. In four cells of various glasses, VASP's wavenumbers agreed within about 5 cm⁻¹ (root mean square). So small a cell describes the lowest band poorly, and overstates a localised mode's participation ratio.", "columns": ["per cent of the modes", "their mean diffusivity in mm²/s", "per cent of the conductivity at 300 K", "their mean participation ratio at Γ", "per cent of the infrared intensity at Γ, by the Born charges of every cell"], "by_wavenumber_per_cm": {"0 to 200": [10.1, 0.592, 41.9, 0.24, 0.3], "200 to 400": [12.9, 0.392, 30.8, 0.3, 1.2], "400 to 600": [10.9, 0.28, 14.2, 0.27, 3.6], "600 to 800": [13.8, 0.172, 7.3, 0.21, 8.9], "800 to 1000": [15.4, 0.137, 3.9, 0.18, 20.2], "1000 to 1200": [10.8, 0.081, 0.9, 0.12, 12.8], "1200 to 1400": [9.2, 0.139, 0.7, 0.14, 26.0], "1400 to 1600": [3.4, 0.176, 0.2, 0.1, 12.1], "1600 to 1800": [0.2, 0.004, 0.0, 0.02, 0.2], "1800 to 2000": [0.1, 0.023, 0.0, 0.01, 0.8], "2000 to 2200": [1.1, 0.007, 0.0, 0.01, 1.7], "2200 to 2400": [3.7, 0.005, 0.0, 0.01, 3.5], "2400 to 2600": [1.9, 0.006, 0.0, 0.01, 3.0], "2600 to 2800": [1.4, 0.005, 0.0, 0.01, 1.5], "3200 to 3400": [0.3, 0.0, 0.0, 0.01, 0.3], "3400 to 3600": [4.4, 0.001, 0.0, 0.01, 3.4], "3600 to 3800": [0.3, 0.0, 0.0, 0.01, 0.3]}}, "dielectric_response": {"method": "Perturbation theory in r²SCAN+rVV10 by our DFT code, on a shifted 2×2×2 mesh, with the ions' part from the harmonic modes at Γ. One soft mode can dominate that part in a cell, so these are medians over every cell.", "known_error": "These weren't checked against measurements, and defect levels in a quenched cell's gap can inflate them. In 16 cells the electronic constant was a median 7% above that of a method in VASP, and the static one 11%.", "electronic_dielectric_constant": 3.16, "static_dielectric_constant": 4.88, "mean_born_charges_e": {"B": 1.74, "H": -0.12, "N": -1.86, "Si": 2.62}}, "notes_on_the_results": {"remarks": ["At this density 1 of the 6 melts ended with a large hole, or with no network that runs through the cell in all three directions, and is left out.", "The cells together hold free molecules, which a real film might lose: 1 H6B2N2."]}, "run_times": ["r²SCAN+rVV10 relaxation, perturbation theory with a field and Allen–Feldman sums in our DFT code, 5 runs (140 atoms): 769 to 958 s each on 16 vCPUs (AMD EPYC)."]}